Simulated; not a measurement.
{"what": "the Ti 2p and N 1s XPS lines at a defect", "defect": "a vacancy of N", "place": "3.5 Å inside the electrode from interface 1", "stack": "orthorhombic Hf₀.₅Zr₀.₅O₂ between TiN(111) electrodes with 5.6 more O per nm²", "series": ["XPS lines: A vacancy of N, in a stack of orthorhombic Hf₀.₅Zr₀.₅O₂ between TiN(111) electrodes with 5.6 more O per nm², by its depth"], "model": "The clean cell has 374 atoms and an area of 160 Å², with sides of 15.2 and 10.5 Å. It repeats the electrode and the oxide with no vacuum, so it's a shorted capacitor with two interfaces, whose outer planes of metal are 18.1 Å apart. The electrode is 7 atomic planes of rock-salt TiN(111), ending in Ti. It's strained by +1.6% and +1.3% in the plane, to fit the oxide, which has r²SCAN's lattice. The oxide has 9 O atoms beyond its formula for each interface. Its interior is polarised across the layers, from interface 2 towards interface 1, and its planes of Hf and Zr alternate. From interface 1 to 2, its planes of 12 cations have 20, 24, 25, 24, 24, 24 and 21 O atoms before, between and after them. The oxide's first layer at interface 1 is polarised the other way, which makes a head-to-head wall about 5 Å in, with an extra O atom. The learned potential PET-MAD annealed its faces from 2200 K, with springs that kept the electrode whole and the layers from mixing. r²SCAN took the lowest of 3 such stacks, tried 14 local disturbances on it (none of the last round lowered it by over 0.06 eV), and relaxed its atoms and period. It is one model, and a real interface has many structures. The Zr atoms at the head-to-head wall can trap electrons, which then count in the charge state of a defect beside them.", "method": "XPS binding energies by ΔSCF in VASP 6.6.1, with plane waves to 420 eV and PAW potentials, in the meta-GGA r²SCAN, the meta-GGA LAK and the GGA PBEsol, each self-consistent. A binding energy is the total energy with one core electron taken from one atom, less the ground state's, with the atoms held. The valence electrons relax about the hole. The hole is spherical and has no spin, and the other core electrons are frozen, so there are no multiplets, spin–orbit splittings, satellites or widths. The structures were relaxed beforehand in our DFT code's r²SCAN. The runs have the one k-point (¼, ¼, 0), 0.2 eV of Gaussian smearing and no spin. The electron goes to the Fermi level, so the cell stays neutral. The hole's periodic images are removed by this study's own model of a Gaussian charge between grounded plates, with the oxide's calculated optical permittivity. The metal's electrons screen the hole, partly on its own atom, whose gain is counted in the bands within about 1 eV of the Fermi level. Holes are made only in the metal and within about 5.5 Å of it, since in so small a cell a further one and its images can pull the oxide's conduction band down to the Fermi level. The defect has the lowest form that a search found near its site, from starts that were built by rule or proposed by learned potentials. It's named as it was built, and its bonds show what it became. Only a few of the added and near atoms have a hole. Most near ones were picked for a bond to an added atom or for the largest change of their potential in our DFT code, so they aren't typical. The Fermi level sets its charge. Its own images are removed by that model too, with the static permittivity and a charge that is fitted to the far atoms' levels. The PAW files are Hf_sv_GW, N, O, Ti_sv and Zr_sv. Where mixing didn't settle, a run went on by direct minimisation, and any error from FEXCP is that first try's.", "known_errors": "Against measurements, this study's HSE06 values (r²SCAN's at metals) were off on average by 0.32 eV (28.4%) in 55 shifts of atoms at interfaces or defects (with the right sign in 50 of the 51 of 0.3 eV or more), 0.33 eV (12.1%) in 16 shifts between layers (with the right sign in 16 of the 16 of 0.3 eV or more) and 0.42 eV (42% of a typical shift of 1 eV) in 38 lines counted from another element's or from a metal's Fermi level. Our marks are 25% with nine right signs in ten for each of the first two groups, and 0.5 eV for the third. By those, the first misses. Without GeO₂'s values, whose miss led us to change Ge's PAW file, the first group was 0.29 eV (26.6%) off, and the first misses. 49 more measured values have no calculated one. A measured peak's assignment to a bonding is itself often inferred, and some were measured on another shell, as Ga's and Ge's 3d. As a test of the frozen core, HSE06's shifts between gas molecules were set against all-electron ΔSCF in PySCF: Ti 2p was, in one shift, 0.29 eV (7%) too large; N 1s was, on average over 5 shifts, 0.07 eV (2%) off. The oxide's binding energies include this model's interface dipole, and are probably too high: against 18 measurements, such stacks' barriers for electrons in our DFT code's HSE06 were 0.8 eV off on average (25%) with oxidised interfaces and 1.3 eV (42%) with stoichiometric ones, mostly too low. In r²SCAN, in two stacks on Ru, a 4 × 4 mesh of k-points lowered the metal's line by 0.12 to 0.13 eV, which can be most of a metal atom's shift, and six of the oxide's by up to 0.06 eV (6% of a shift of 1 eV). In four stacks, twice the area moved eight of the oxide's lines by −0.07 to +0.12 eV. It raised most those whose hole draws part of an electron into the oxide, as happens where the barrier is low. ", "notes": ["The oxide's first layer at interface 1 is polarised the other way, which makes a head-to-head wall about 5 Å in, with an extra O atom. The Zr atoms at the head-to-head wall can trap electrons, which then count in the charge state of a defect beside them."], "conventions": "A shift is positive where the binding energy is higher, and counts from a layer's mean line in the clean stack: Ti 2p and N 1s from that of the electrode. A mean line is that of the layer's regular inner atoms, with their mean initial state and the mean screening of up to three of them. In the oxide they are those 3 to 5.5 Å from the metal, which screens them more than it would a thick film, and so unevenly that this zero is uncertain by a few tenths of an eV. A shift's initial-state part is that of the core's Kohn–Sham level in the ground state, and its final-state part is the rest, which comes from how the hole is screened. Each binding energy is calculated as a difference from the same line in a gas, and put on an absolute scale by the measured Ti 2p₃/₂ at 465.4 eV in TiCl₄ (as given in Kahk, Faraday Discuss., 236, 364, 2022) and N 1s at 405.56 eV in NH₃ (as given in Huang, J. Chem. Theory Comput., 20, 7990, 2024). A shift uses no measured value. Bader charges are our DFT code's, in r²SCAN, without the hole. Atoms keep their numbers in the clean stack. A depth counts from the plane that divides two layers, which an interface's own atoms can lie on either side of. Added atoms follow the last. A change is an atom's binding energy with the defect, less its own in the clean stack. Places in Å count from the defect's centre, with z across the layers.", "mean_lines_of_the_clean_stack": [{"line": "Ti 2p", "layer": "electrode", "inner_atoms": 40, "of_which_a_hole_counts_in_the_mean": 1, "shift_eV": "the zero", "Ti 2p₃/₂ binding energy from the Fermi level, eV": {"r²SCAN": 455.15, "LAK": 455.02, "PBEsol": 455.59}, "standard_deviation_of_their_initial_state_shifts_in_PBEsol_eV": 0.03}, {"line": "N 1s", "layer": "electrode", "inner_atoms": 20, "of_which_a_hole_counts_in_the_mean": 1, "shift_eV": "the zero", "N 1s binding energy from the Fermi level, eV": {"r²SCAN": 396.98, "LAK": 396.9, "PBEsol": 397.24}, "standard_deviation_of_their_initial_state_shifts_in_PBEsol_eV": 0.02}], "the_same_atoms_in_the_clean_stack": [{"atom": "Ti96", "place": "2.3 Å into the electrode from the electrode's outer plane at interface 1", "bonds_angstrom": {"N118": 2.108, "N117": 2.115, "N114": 2.121, "N78": 2.134, "N74": 2.15, "N79": 2.156}, "bader_charge": 1.81, "Ti 2p shift, eV": {"r²SCAN": -0.01, "LAK": -0.01, "PBEsol": -0.01}, "parts_of_PBEsol's_shift_eV": {"initial_state": -0.01, "final_state": 0.0}, "Ti 2p₃/₂ binding energy from the Fermi level, eV": {"r²SCAN": 455.14, "LAK": 455.01, "PBEsol": 455.58}}, {"atom": "N77", "place": "3.5 Å into the electrode from the electrode's outer plane at interface 2", "bonds_angstrom": {"Ti98": 2.14, "Ti57": 2.143, "Ti99": 2.163, "Ti95": 2.167, "Ti60": 2.168, "Ti56": 2.174}, "bader_charge": -1.81, "N 1s shift, eV": {"r²SCAN": -0.04, "LAK": -0.04, "PBEsol": -0.04}, "parts_of_PBEsol's_shift_eV": {"initial_state": -0.03, "final_state": -0.01}, "N 1s binding energy from the Fermi level, eV": {"r²SCAN": 396.93, "LAK": 396.86, "PBEsol": 397.2}}], "with_the_defect": [{"place": "3.5 Å into the electrode from the electrode's outer plane at interface 1", "atoms_with_a_hole": [{"atom": "Ti96", "which": "2.2 Å from the defect's centre", "place": "2.3 Å into the electrode from the electrode's outer plane at interface 1", "bonds_angstrom": {"N118": 2.042, "N117": 2.098, "N114": 2.126, "N78": 2.129, "N79": 2.144}, "bader_charge": 1.56, "Ti 2p shift, eV": {"r²SCAN": -0.28, "LAK": -0.26, "PBEsol": -0.29}, "parts_of_PBEsol's_shift_eV": {"initial_state": -0.33, "final_state": 0.04}, "Ti 2p₃/₂ binding energy from the Fermi level, eV": {"r²SCAN": 454.87, "LAK": 454.76, "PBEsol": 455.31}, "change_eV": {"r²SCAN": -0.26, "LAK": -0.25, "PBEsol": -0.27}, "parts_of_PBEsol's_change_eV": {"initial_state": -0.32, "final_state": 0.05}}, {"atom": "N77", "which": "3.0 Å from the defect's centre", "place": "3.5 Å into the electrode from the electrode's outer plane at interface 2", "bonds_angstrom": {"Ti57": 2.134, "Ti98": 2.142, "Ti95": 2.146, "Ti60": 2.153, "Ti99": 2.156, "Ti56": 2.172}, "bader_charge": -1.84, "N 1s shift, eV": {"r²SCAN": 0.04, "LAK": 0.04, "PBEsol": 0.04}, "parts_of_PBEsol's_shift_eV": {"initial_state": 0.03, "final_state": 0.01}, "N 1s binding energy from the Fermi level, eV": {"r²SCAN": 397.02, "LAK": 396.94, "PBEsol": 397.27}, "change_eV": {"r²SCAN": 0.08, "LAK": 0.08, "PBEsol": 0.08}, "parts_of_PBEsol's_change_eV": {"initial_state": 0.06, "final_state": 0.02}}], "near_atoms_angstrom": {"Ti95": [-0.01, -1.82, 1.26], "Ti54": [0.0, 1.82, -1.26], "Ti57": [1.59, -0.89, -1.28], "Ti53": [-1.59, -0.92, -1.25], "Ti96": [1.59, 0.94, 1.25], "Ti92": [-1.59, 0.91, 1.3], "N32": [-1.52, 0.83, -2.35], "N117": [1.5, -0.83, 2.37], "N113": [-1.5, -0.88, 2.41], "N114": [0.0, 1.78, 2.38], "N36": [1.51, 0.91, -2.43], "N77": [1.51, -2.62, -0.03], "N78": [3.02, 0.02, -0.02], "N75": [-1.53, 2.62, 0.02], "N70": [-3.04, -0.02, 0.03], "N35": [0.0, -1.79, -2.46], "N73": [-1.53, -2.65, 0.01]}, "PBEsol's initial-state changes of the near atoms' lines, with no hole, eV": {"Ti95 2p": -0.26, "Ti54 2p": -0.25, "Ti57 2p": -0.28, "Ti53 2p": -0.26, "Ti96 2p": -0.32, "Ti92 2p": -0.29, "N32 1s": 0.0, "N117 1s": 0.05, "N113 1s": 0.03, "N114 1s": -0.02, "N36 1s": 0.02, "N77 1s": 0.06, "N78 1s": 0.04, "N75 1s": 0.03, "N70 1s": 0.05, "N35 1s": -0.03, "N73 1s": 0.05}}], "agreement_of_the_functionals_on_the_changes": {"margin": 0.1, "all methods": {"on_each_atom's_sign": {"agree": 1, "disagree": 0, "too_close_to_tell": 1}, "on_each_pair's_order": {"agree": 1, "disagree": 0}}, "LAK against r²SCAN": {"on_each_atom's_sign": {"agree": 1, "disagree": 0, "too_close_to_tell": 1}, "on_each_pair's_order": {"agree": 1, "disagree": 0}, "mean_difference": 0.005, "mean_absolute_difference_as_percent_of_the_mean_size": 2.9, "mean_absolute_difference_in_changes_between_atoms_as_percent_of_their_mean_size": 2.9}, "PBEsol against r²SCAN": {"on_each_atom's_sign": {"agree": 1, "disagree": 0, "too_close_to_tell": 1}, "on_each_pair's_order": {"agree": 1, "disagree": 0}, "mean_difference": -0.005, "mean_absolute_difference_as_percent_of_the_mean_size": 2.9, "mean_absolute_difference_in_changes_between_atoms_as_percent_of_their_mean_size": 2.9}}, "median minutes for one hole on 32 CPUs, with each functional starting from the last one's orbitals": {"PBEsol": 23.2, "r²SCAN": 20.2, "LAK": 17.8}, "run_times": ["single points of the ground state in VASP, in PBEsol, then r²SCAN, then LAK, 2 runs (373 to 374 atoms): 4,543 to 4,602 s each on 32 vCPUs (AMD EPYC).", "single points with a core hole in VASP, in PBEsol, then r²SCAN, then LAK, 5 runs (373 to 374 atoms): 2,944 to 4,781 s each on 32 vCPUs (AMD EPYC, Intel Xeon)."]}